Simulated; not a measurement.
{"formula": "Sc2ZrS3", "space_group": "P6_3/mmc", "property": "relaxed structure and formation energy", "method": {"name": "r²SCAN", "program": "dft", "known_error": "On compounds other than oxides and halides in our tests, it missed measured formation enthalpies by 0.06 eV per atom and volumes by 1.6% on average. Its competing phases and elements may have used any of our builds. Put on one zero, their energies agreed within 0.13 meV per atom in nine of ten, but about one magnetic run in fifty ended in another state."}, "notes": ["A learned potential took the relaxation's first steps, and DFT finished it. No distortion of lower symmetry was looked for, except any that an order of spins or orbitals brings, so the crystal may be unstable against one.", "The hull is built from a list of measured and predicted phases of these elements, in the same method. Most of those were relaxed by a learned potential and then loosely by DFT, which in a few left the potential's cell as it was.", "In our tests the cohesive energies of 22 transition metals missed by 0.4 eV per atom on average, and a compound carries its elements' errors in proportion.", "The states at the Fermi level are averaged over about 0.1 eV.", "A label such as S1 counts that element's sites, in the structure's order.", "The formation energy is relative to hcp Sc (ferromagnetic in r²SCAN, unlike the real metal; the moments lower that metal by about 40 meV per Sc atom), ω-Zr (lower in r²SCAN than its usual form) and orthorhombic S₈.", "Our list of phases has no other structure of this formula, so none was compared."], "values": {"formation_energy_eV_per_atom": -1.945, "energy_above_hull_meV_per_atom": 90, "cohesive_energy_eV_per_atom": 5.71, "band_gap_eV": 0.0, "states_at_fermi_level_per_eV_per_atom": 0.38, "unenhanced_sommerfeld_coefficient_mJ_per_K2_per_mol_of_atoms": 0.89, "density_g_per_cm3": 4.33, "volume_Å3_per_atom": 17.74, "magnetic_order": "none", "dimensions_of_bonding": 3, "is_polar": false, "nearest_neighbours_Å": {"Sc–S": 2.54, "Zr–S": 2.65}, "neighbours": {"Sc": "6 S (3 at 2.54 and 3 at 2.65 Å) and 9 Sc (3 at 3.59 and 6 at 3.60 Å) [ScS₆ octahedron, angles 86 to 92°]", "Zr": "6 S at 2.65 Å and 6 Zr at 3.60 Å [ZrS₆ trigonal prism]", "S1": "6 Sc at 2.54 Å", "S2": "3 Sc at 2.65 Å and 3 Zr at 2.65 Å"}, "shortest_distances_of_other_pairs_Å": {"Sc–Zr": 3.88}, "lowest_mixture_of_other_formulas": [{"formula": "ScS", "space_group": "P6_3/mmc", "share_of_atoms": 0.667, "formation_energy_eV_per_atom": -2.123, "structure_is_by_analogy": true}, {"formula": "ZrS", "space_group": "P-6m2", "share_of_atoms": 0.333, "formation_energy_eV_per_atom": -1.859, "structure_is_by_analogy": true}], "energy_above_that_mixture_meV_per_atom": 90}, "structure": {"cell": {"a": 3.6, "c": 18.961}, "sites": [["Sc", "4f", "1/3", "2/3", 0.0771], ["Zr", "2b", 0, 0, 0.25], ["S", "2a", 0, 0, 0], ["S", "4f", "1/3", "2/3", 0.6635]], "relaxed_in": "r²SCAN", "before_relaxation": {"source": "a calculated one from the Alexandria database", "space_group": "P6_3/mmc", "cell": {"a": 3.614, "c": 18.948}, "sites": [["Sc", "4f", "1/3", "2/3", 0.0769], ["Zr", "2b", 0, 0, 0.25], ["S", "2a", 0, 0, 0], ["S", "4f", "1/3", "2/3", 0.6637]]}}, "notes_on_the_results": {"notes": ["Through its 6 S, Sc shares edges with 9 Sc and 3 Zr, and corners with 3 Sc (Sc–S–Sc 180°) and 3 Zr. Through its 6 S, Zr shares edges with 6 Sc and 6 Zr, and corners with 6 Sc.", "No lower state came from starting with parallel or opposed spins."]}, "run_times": {"relaxation_and_ground_state": ["The learned potential PET-MAD, first guess at the structure, which DFT may not use (12 atoms): 16 s on 4 vCPUs (Intel Xeon).", "r²SCAN single point, 9 runs (12 atoms): from 9 s (200 k-points, light settings) to 47 s (200 k-points, spin-polarised, light settings) on 4 vCPUs, summing to 2.6 min.", "r²SCAN single point, 2 runs (24 atoms, 100 k-points, spin-polarised, light settings): 15 to 17 s each on 16 vCPUs (AMD EPYC).", "r²SCAN relaxation (12 atoms, 200 k-points, 6 steps): 9 s on 16 vCPUs (AMD EPYC).", "r²SCAN single point with band energies (12 atoms, 363 k-points, bands at 111 k-points): 11 s on 16 vCPUs (AMD EPYC).", "Together these used 25 vCPU-minutes."]}}